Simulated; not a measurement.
{"formula": "LaRhO3", "space_group": "Pnma", "property": "self-trapping of a carrier as a small polaron", "of": {"carrier": "electron"}, "method": {"name": "r²SCAN supercell at one k-point, searched from several distortions in PBEsol, with the carrier's self-interaction avoided by taking its energy from an orbital of the distorted, neutral cell and its forces from a run with a twentieth of it, and corrected for the cell's size", "program": "VASP 6.6.1, with our DFT code for the permittivities, and pydefect 0.10.1 for the correction", "known_error": "In 34 cases in oxides and halides, of which only three were free holes, it agreed with measurement on whether a carrier traps itself."}, "notes": ["A starting distortion around a single atom was calculated for Rh, and for no other element."], "caution": "The crystal's structure or ground state is in some doubt; see the notes after the results.", "structure": {"cell": {"a": 5.751, "b": 7.904, "c": 5.516}, "sites": [["La", "4c", 0.0616, 0.25, 0.4843], ["Rh", "4a", 0, 0, 0], ["O", "4c", 0.4759, 0.25, 0.5966], ["O", "8d", 0.2004, 0.5493, 0.6951]], "relaxed_in": "r²SCAN", "starting_structure": "a measured one from the Crystallography Open Database"}, "values": {"trapping_energy_eV": 0.0}, "ground_state": {"method": "r²SCAN", "program": "our DFT code", "energy_above_hull_meV_per_atom": 0, "magnetic_order": "none"}, "notes_on_the_results": {"notes": ["The supercell has 80 atoms, and its images lie 11.0 Å apart. In that cell, at one mean-value k-point, away from Γ, VASP relaxed two starting distortions with PBEsol, and then with r²SCAN the lowest that stayed localised. In r²SCAN, at that k-point, the undistorted cell's lowest empty orbital is 76% on Rh and 22% on O, counting only what lies within spheres about the atoms, which would miss much of it if it is s-like. The electron's level is the energy of the lowest empty orbital of the distorted, neutral cell.", "A localised electron is only metastable, and costs 0.04 eV more than a free one at the conduction-band bottom. So the trapping energy is given as 0, though that cost is within this method's error. Its level lies 0.17 eV below that edge, and the distortion costs 0.21 eV.", "29% of its orbital is on one Rh, with 40% in all on five more Rh, up to 5.5 Å away. The first Rh's 6 bonds to O, of 2.05 to 2.08 Å, lengthen by between 0.00 and 0.04 Å.", "These energies already include pydefect's correction for the cell's small size, mostly for the ions' polarisation beyond it. It lowers the electron's energy by 0.10 eV and deepens its level by 0.18 eV, but those parts depend on the supercell, and only the totals belong to the crystal. The correction uses a high-frequency permittivity of 9.5 to 10.1 by axis, and a static permittivity of 21 to 22 by axis.", "The remaining notes are on the crystal's structure and ground state.", "Learned potentials relaxed some other structures of this formula and put them higher, and DFT didn't calculate them, so one may still be lower.", "In our tests on compounds of Rh, Ir, Pd, Pt or Au with oxygen or a halogen, so narrow a gap in r²SCAN was typically 45 to 65% narrower than HSE06's, which may itself be too wide."]}, "run_times": {"this_property": ["Our DFT code, r²SCAN single point (20 atoms, 36 k-points): 9 s on 4 vCPUs (AMD EPYC).", "Our DFT code, r²SCAN DFPT Γ-point phonons, permittivity and Born charges with their ground state (20 atoms, 96 k-points, further k-points of its own for the field's response): 2.0 min on 16 vCPUs (AMD EPYC).", "pydefect, finite-size charge corrections, 3 runs: 3 s each on 4 vCPUs (AMD EPYC), summing to 9 s."]}}